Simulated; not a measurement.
{"formula": "IrPdAl2", "space_group": "P4/mmm", "property": "electric field gradients and quadrupole couplings", "method": {"name": "r²SCAN", "program": "our DFT code", "known_error": "These runs use's own PAW data, which differ from the ground state's."}, "notes": ["The gradients are for atoms at rest. Vzz is the tensor's principal value of largest size. A coupling is the size of eQVzz/h, for the isotope's tabulated quadrupole moment Q (Stone, IAEA, INDC(NDS)-0833, 2021).", "Spin–orbit coupling is left out, which can move the gradients at and beside Ir. In our tests it moved some heavy elements' by next to nothing, and Bi's in Bi₂Se₃ by over half."], "caution": "Some of these results are doubtful; see the notes after them.", "values": {"sites": {"Ir": {"Vzz_1e21_V_per_m2": 9.45, "asymmetry": 0.0, "Vzz_axis": "along c", "isotope": "191Ir", "quadrupole_coupling_size_MHz": 186, "highest_NQR_line_MHz": 93.2}, "Pd": {"Vzz_1e21_V_per_m2": 2.16, "asymmetry": 0.0, "isotope": "105Pd", "quadrupole_coupling_size_MHz": 34.5, "highest_NQR_line_MHz": 10.3}, "Al": {"Vzz_1e21_V_per_m2": -0.28, "asymmetry": 0.0, "isotope": "27Al", "quadrupole_coupling_size_MHz": 0.976, "highest_NQR_line_MHz": 0.293}}}, "structure": {"cell": {"a": 2.913, "c": 6.537}, "sites": [["Ir", "1a", 0, 0, 0], ["Pd", "1b", 0, 0, 0.5], ["Al", "2h", 0.5, 0.5, 0.2416]], "relaxed_in": "r²SCAN", "starting_structure": "a calculated one from the Alexandria database"}, "ground_state": {"method": "r²SCAN", "program": "our DFT code", "energy_above_hull_meV_per_atom": 21, "magnetic_order": "none"}, "notes_on_the_results": {"notes": ["By Löwdin's projections in our DFT code, Ir's d orbitals hold 8.19 electrons, and dxy + dx²−y² − (dxz + dyz)/2 − dz² is −0.15, with z along the axis of Vzz. These counts move charge from anions to cations, so they compare only between sites with like neighbours, and to about 0.03 electron. A positive imbalance makes Vzz more positive, but uneven p orbitals, which aren't counted, often outweigh it.", "The gradient at Pd is what is left of large parts that cancel. In our repeats of gradients over 0.3 × 10²¹ V/m² that passed our other checks, our DFT code's and VASP's sizes differed by over a quarter at 3 of 36 sites of Pd.", "The gradient at Ir is less sure than the known error says.", "At Pd and Al, a coarser mesh of k-points may change the gradient by up to a quarter, or by 0.04 × 10²¹ V/m² where it is small."]}, "run_times": {"this_property": ["Our DFT code, r²SCAN single point with electric field gradients (4 atoms, 17,496 k-points): 40 s on 4 vCPUs (Intel Xeon).", "Our DFT code, r²SCAN single point with electric field gradients on a coarser k-mesh as a check (4 atoms, 7,056 k-points): 24 s on 4 vCPUs (Intel Xeon).", "Our DFT code, r²SCAN single point (4 atoms, 3,584 k-points): 11 s on 4 vCPUs (AMD EPYC).", "Together these used 5.0 vCPU-minutes."]}}